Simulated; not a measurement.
{"formula": "Na3Mn2Te4", "space_group": "C2/c", "property": "plasma frequency and Fermi velocity", "method": {"name": "r²SCAN+rVV10", "program": "The DFT code and BoltzTraP2 26.3.1", "known_error": "In our tests on 28 metals, its plasma frequencies missed the measured ones by 13% in the median and were mostly too high, most of all in the magnets Fe and FeSn, at 1.7 and 2.6 times the measured."}, "notes": ["BoltzTraP2 interpolated the bands from 14042 irreducible k-points. The sums over the Fermi surface are at 300 K, without spin–orbit coupling. The plasma frequency is Drude's, unscreened. All electrons are taken to have one mean free path λ, which isn't calculated. Correlations that make electrons heavier are left out.", "These are the figures of the magnetic order that is given, and can change much with that order.", "The remaining notes are on the crystal's structure and ground state.", "r²SCAN+rVV10 can give a metal moments that are too large, or that the real one lacks, and can choose the wrong order."], "caution": "Some of these results are doubtful; see the notes after them.", "structure": {"cell": {"a": 14.192, "b": 11.022, "c": 6.729, "beta": 93.49}, "sites": [["Na", "4e", 0, 0.1082, 0.25], ["Na", "8f", 0.1216, 0.3722, 0.9824], ["Mn", "8f", 0.2084, 0.1322, 0.5711], ["Te", "8f", 0.1085, 0.3343, 0.4882], ["Te", "8f", 0.1532, 0.0857, 0.9367]], "relaxed_in": "r²SCAN+rVV10", "starting_structure": "a calculated one from the Alexandria database"}, "values": {"plasma_frequency_eV": 0.67, "rms_fermi_velocity_1e5_m_per_s": 2.45, "resistivity_times_mean_free_path_1e-16_ohm_m2": 295, "lowest_plasma_frequency_eV": 0.15, "highest_plasma_frequency_eV": 1.11, "resistivity_times_mean_free_path_along_best_axis_1e-16_ohm_m2": 110, "resistivity_times_mean_free_path_along_worst_axis_1e-16_ohm_m2": null}, "ground_state": {"method": "r²SCAN+rVV10", "program": "dft", "energy_above_hull_meV_per_atom": 36, "magnetic_order": "antiferromagnetic"}, "notes_on_the_results": {"notes": ["The plasma frequency is 1.11 eV along c, 0.28 normal to the bc plane and 0.15 along b, with a root mean square of 0.67. On their own k-mesh, these sums have 0.083 states per eV and atom at the Fermi level.", "The resistivity times λ is 110 × 10⁻¹⁶ Ω m² along c, 1300 normal to the bc plane and 3400 along b, with a harmonic mean of 295. A product of over 999 isn't given as a value, since it is only rough, and the k-mesh's noise can make it far too low.", "A plasma frequency under 0.2 eV may be mostly the k-mesh's noise.", "Its free electrons move almost only along one direction. Such a metal often opens a gap by a Peierls distortion, which needs a larger cell or less symmetry than the relaxation allows.", "In this method it has few carriers, whose number rests on a slight overlap of the bands, so these figures are only rough.", "The remaining notes are on the crystal's structure and ground state.", "The ground state's bands, in r²SCAN+rVV10, touch or overlap only slightly, and that functional can close a real gap."]}, "run_times": {"this_property": ["r²SCAN+rVV10 single point with band energies, 52 runs (18 atoms, 192 k-points, spin-polarised): from 2.4 min (bands at 44 k-points) to 9.6 min (bands at 586 k-points) on 16 vCPUs, summing to 5.4 h.", "BoltzTraP2, band interpolation and Boltzmann transport, 5 runs (18 atoms, 6 bands): from 2 s (44 irreducible k-points) to 34 s (2,405 irreducible k-points) on 4 vCPUs, summing to 46 s.", "BoltzTraP2, band interpolation and Boltzmann transport, 2 runs (18 atoms, 6 bands): 1.9 min (6,838 irreducible k-points) and 9.7 min (14,042 irreducible k-points) on 32 vCPUs (AMD EPYC).", "Together these used 92 vCPU-hours."]}}